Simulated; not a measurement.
{"formula": "La6NiAu2N", "space_group": "P2_1/c", "property": "plasma frequency and Fermi velocity", "method": {"name": "r²SCAN", "program": "The DFT code and BoltzTraP2 26.3.1", "known_error": "In our tests on 28 metals, its plasma frequencies missed the measured ones by 13% in the median and were mostly too high, most of all in the magnets Fe and FeSn, at 1.7 and 2.6 times the measured."}, "notes": ["BoltzTraP2 interpolated the bands from 2061 irreducible k-points. The sums over the Fermi surface are at 300 K, without spin–orbit coupling. The plasma frequency is Drude's, unscreened. All electrons are taken to have one mean free path λ, which isn't calculated. Correlations that make electrons heavier are left out."], "structure": {"cell": {"a": 6.948, "b": 7.527, "c": 12.522, "beta": 122.37}, "sites": [["La", "4e", 0.1423, 0.0293, 0.2673], ["La", "4e", 0.2559, 0.6827, 0.0608], ["La", "4e", 0.3782, 0.2086, 0.0559], ["Ni", "2a", 0, 0, 0], ["Au", "4e", 0.3115, 0.0894, 0.7614], ["N", "2d", 0.5, 0, 0.5]], "relaxed_in": "r²SCAN", "starting_structure": "a calculated one from the Alexandria database"}, "values": {"plasma_frequency_eV": 1.75, "rms_fermi_velocity_1e5_m_per_s": 2.05, "resistivity_times_mean_free_path_1e-16_ohm_m2": 35.7, "lowest_plasma_frequency_eV": 1.42, "highest_plasma_frequency_eV": 2.16, "resistivity_times_mean_free_path_along_best_axis_1e-16_ohm_m2": 24.8, "resistivity_times_mean_free_path_along_worst_axis_1e-16_ohm_m2": 49.6}, "ground_state": {"method": "r²SCAN", "program": "dft", "energy_above_hull_meV_per_atom": 54, "magnetic_order": "none"}, "notes_on_the_results": {"notes": ["The plasma frequency is 2.16 eV at 7° from c, 1.58 along b and 1.42 at 7° from the normal to the bc plane, with a root mean square of 1.75. On their own k-mesh, these sums have 0.77 states per eV and atom at the Fermi level.", "The resistivity times λ is 24.8 × 10⁻¹⁶ Ω m² at 8° from c, 42.6 along b and 49.6 at 8° from the normal to the bc plane, with a harmonic mean of 35.7."]}, "run_times": {"this_property": ["r²SCAN single point with band energies, 11 runs (20 atoms, 90 k-points): from 52 s (bands at 45 k-points) to 2.6 min (bands at 320 k-points) on 16 vCPUs, summing to 22 min.", "BoltzTraP2, band interpolation and Boltzmann transport, 5 runs (20 atoms, 12 bands): from 3 s (123 irreducible k-points) to 25 s (2,061 irreducible k-points) on 4 vCPUs (AMD EPYC), summing to 43 s.", "Together these used 6.0 vCPU-hours."]}}